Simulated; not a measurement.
{"formula": "K3Cd2ZnF9", "space_group": "P-3m1", "property": "band gap", "method": {"name": "HSE06, without phonons or spin–orbit coupling, but for the values that name the coupling", "program": "dft"}, "notes": ["HSE06's band edges were sought on its k-mesh, at points where the ground state's bands lie at or near their edges, and where its own levels pointed to a narrower gap. So a place that symmetry doesn't fix is usually taken from those bands, and is only rough.", "Coordinates of k are in the reciprocal axes of the conventional cell."], "values": {"band_gap_eV": 5.41, "gap_type": "indirect", "valence_top_at": "A", "conduction_bottom_at": "Γ", "least_direct_gap_eV": 5.81, "least_direct_gap_at": "near k = (0.06, 0, 0.12)", "band_gap_with_spin_orbit_eV": 5.4}, "structure": {"cell": {"a": 6.029, "c": 7.404}, "sites": [["K", "1a", 0, 0, 0], ["K", "2d", "1/3", "2/3", 0.3328], ["Cd", "2d", "1/3", "2/3", 0.8209], ["Zn", "1b", 0, 0, 0.5], ["F", "3e", 0.5, 0, 0], ["F", "6i", 0.1585, 0.8415, 0.6558]], "relaxed_in": "r²SCAN", "starting_structure": "a calculated one from the Alexandria database"}, "ground_state": {"method": "r²SCAN", "program": "dft", "energy_above_hull_meV_per_atom": 18, "band_gap_eV": 3.96, "magnetic_order": "none"}, "notes_on_the_results": {"notes": ["The gap with spin–orbit coupling is HSE06's, less the 0.01 eV that the coupling takes from the gap in r²SCAN on this structure."], "on_the_method": {"known_error": "In our tests on ten ionic halides to which it gave 4 to 6 eV, HSE06 was 1.1 to 2.6 eV narrower than the measured band gap."}}, "run_times": {"this_property": ["HSE06 single point with band energies (15 atoms, 18 k-points, bands at 3 k-points): 44 s on 16 vCPUs (Intel Xeon).", "r²SCAN+SOC single point with band energies (15 atoms, 36 k-points, with a search for the band edges over many further k-points): 13 s on 16 vCPUs (Intel Xeon).", "Together these used 15 vCPU-minutes.", "Of these, the runs added for a study of the band edges with spin–orbit coupling (methods run: r²SCAN+SOC) used 3.5 vCPU-minutes.", "A calculation may also rest on runs that weren't added for it."]}}